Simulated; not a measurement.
{"fragment": "Al", "formula": "Al", "covered_by": "Al*, 12 in the cell, or 12.8 a nm²", "face": "NiAl(110)", "about": "Part of a network of reactions for the thermal atomic layer deposition of NiAl on itself. The slab was cut from the crystal at rev-vdW-DF2's lattice (a = 2.881 Å), and is 6.2 Å thick, with its lowest 50% of atoms held and Al and Ni outermost. In rev-vdW-DF2 it had the lowest surface energy of 8 endings of 5 low-index faces that aren't polar, each in its smallest cell, at chemical potentials midway between those of the film's equilibria with its two neighbouring solids. In rev-vdW-DF2's tests of this slab with Cl, CO and an adatom, a finer k-mesh than the energies' moved an energy of adsorption by up to 0.02 eV (1.2%), a wider cell (where the site was the same) by 0.01 eV (1.1%), and more held layers by 0.04 eV (2.9%), where the percentages are of those energies' mean size.", "method": "Plane-wave PAW DFT in our DFT code. rev-vdW-DF2 made the structures and vibrations, from starts that learned potentials proposed, and r²SCAN+rVV10, optB88-vdW and RPBE are single points on those structures. optB88-vdW is close kin to rev-vdW-DF2, so their agreement shows little. RPBE has no dispersion, so it binds large fragments too weakly, to the slab and to each other. A star marks what is adsorbed. Energies are electronic, with no zero-point energy unless they say so. PET-MAD ran with D3 dispersion. The slab is Al32Ni32, with its lowest 32 atoms held, in a cell of 0.94 nm² by 22.5 Å, with a dipole correction. Its k-mesh is 2×2 shifted for structures and 3×3 for energies, which are extrapolated from a Gaussian smearing of 0.2 eV. Each energy had a search for lower electronic states. rev-vdW-DF2's also tested for a magnet, and the other methods have spin only where it found one. In a bond or a structure the slab's atoms are marked (s) and the layer's (l), and z is from the slab's highest atom under the layer alone. Atoms count as bonded within 1.22 times the sum of their covalent radii plus 0.1 Å, and hollows of different stacking aren't told apart. Wavenumbers are with the slab held still, so by the reduced mass the stretch of a bond to one of its atoms is too low, by up to about half where that atom is much the lighter. The layer is held still too, so the stretch of a heavy atom's bond to one of its light atoms can be several times too low. The layer serves as the surface. Its atoms stay near their places in the lowest arrangement found in which all touch the slab, and none of the slab's moves by over about 1.8 Å. Each energy is taken against that layer alone. Whatever the equation names is added to the whole layer. Whether such a layer would form, or last at a process's temperature, isn't tested here.", "the_layer_alone_in_rev-vdW-DF2": {"copies_by_their_bonds": {"Al to 2 Al and 2 Ni": 8, "Al to 2 Al": 4}, "contacts_of_bonding_length_between_copies": {"Al–Al": 24}}, "known_errors": ["Against 9 binding energies of H, O and small molecules on Ru, Rh and Ir, derived from measurements, the mean absolute error was 0.33 eV (29% of the mean size) in rev-vdW-DF2, 0.49 (43%) in r²SCAN+rVV10, 0.33 (29%) in optB88-vdW and 0.29 (25%) in RPBE. In rev-vdW-DF2, all of them were too strong. RPBE's error is mostly that of NH₃ and two alkanes, which it binds too weakly or not at all. In rev-vdW-DF2, 7 differences between them of over 0.2 eV (0.61 on average) were 25% off, and 100% had the right sign. So rev-vdW-DF2 missed our pass mark (0.2 eV and 25%, with differences under 50% off and 85% right in sign). Trends between faces are barely tested. No measured case had a halogen, a precursor or a large ligand, or was on Mo or a compound.", "That check is of clean faces. Among spectators only two values were checked, water's binding among O on Ru and CO's barrier to burning among O on Rh (with 0.44 of a layer, against the measured 0.5), and the mean absolute error was 0.18 eV (20% of the mean size) in rev-vdW-DF2, 0.33 (37%) in r²SCAN+rVV10, 0.18 (21%) in optB88-vdW and 0.27 (30%) in RPBE. These are too few for a pass.", "A lower arrangement may exist. A fragment that is no step's reactant has seldom had such a start.", "Of 161 random states and tops on covered faces, a search twice as long from another seed found one lower by over 0.1 eV for 29 (18%), by 1.12 eV at most, and only a higher one for 25. It found one for 1 of the 2 that had none.", "In 14 random cases with no spin in the narrower cells, VASP's r²SCAN+rVV10 gave the saddles' heights over their two ends within 0.008 eV of this program's on average (1.0% of their mean size), and 0.04 eV at worst."], "search": "The learned potential PET-MAD relaxed 32 starts. Another learned potential relaxed the lowest again, with more starts. DFT relaxed 4 of the proposed structures.", "reaction": "Al(solid) → Al*", "its_energy_eV": {"covered": {"rev-vdW-DF2": 0.22, "r²SCAN+rVV10": 0.19, "optB88-vdW": 0.24, "RPBE": 0.15, "range": "0.09 eV, 45% of their mean size (0.05 eV without RPBE)", "signs": "agree"}, "clean": {"rev-vdW-DF2": 0.18, "r²SCAN+rVV10": 0.28, "optB88-vdW": 0.12, "RPBE": 0.33}}, "rise_from_the_clean_face_eV": {"rev-vdW-DF2": 0.04, "r²SCAN+rVV10": -0.08, "optB88-vdW": 0.12, "RPBE": -0.19, "range": "0.31 eV, 288% of their mean size (0.20 eV without RPBE)", "signs": "differ"}, "in_rev-vdW-DF2": {"bonded": "Al to 8 Al", "bonded_on_the_clean_face": "Al to 2 Al and 2 Ni", "bonds_to_the_slab_Å": {"Al1–Al(l)": [2.66, 2.66, 2.67, 2.68, 2.82, 2.84], "Al1–Al(s)": [3.04, 3.07]}, "bader_charge_e": -0.01, "work_function_eV": {"the_layer_alone": 4.4, "with_it": 4.18}, "wavenumbers_cm-1": "117 220 264", "structure_Å": "Al1 0.00 0.00 2.68; Al(s) -0.82 -1.17 -0.03; Al(s) 0.81 1.14 -0.02; Al(l) -1.63 -2.31 2.40; Al(l) 1.06 -2.35 2.01; Al(l) -1.00 2.38 1.98; Al(l) 1.63 2.30 2.57; Al(l) -2.57 0.21 2.02; Al(l) 2.58 -0.14 1.98"}, "run_times": ["a search for a fragment's layers with the learned potential PET-MAD (84 atoms): 852 s on 16 vCPUs (AMD EPYC).", "anneals by molecular dynamics, and relaxations with a learned potential, and not DFT (76 atoms): 113 s on one shared H100.", "relaxations with a learned potential, and not DFT, 2 runs (76 to 77 atoms): 1 to 6 s each on one shared H100.", "rev-vdW-DF2 relaxation of a slab in our DFT code, 9 runs (76 to 77 atoms): 21 to 134 s each on 16 vCPUs (AMD EPYC, Intel Xeon).", "rev-vdW-DF2 single point on a slab in our DFT code, with a search for lower electronic states, 3 runs (76 to 77 atoms): 16 to 402 s each on 16 vCPUs (AMD EPYC).", "a search for a fragment's poses with the learned potential PET-MAD (77 atoms): 51 s on 16 vCPUs (Intel Xeon).", "r²SCAN+rVV10 single point on a slab in our DFT code, with a search for lower electronic states, 2 runs (76 to 77 atoms): 90 to 255 s each on 16 vCPUs (AMD EPYC, Intel Xeon).", "optB88-vdW single point on a slab in our DFT code, with a search for lower electronic states, 2 runs (76 to 77 atoms): 24 to 33 s each on 16 vCPUs (AMD EPYC).", "RPBE single point on a slab in our DFT code, with a search for lower electronic states, 2 runs (76 to 77 atoms): 20 to 70 s each on 16 vCPUs (AMD EPYC, Intel Xeon).", "rev-vdW-DF2 force constants of an adsorbate by finite differences in our DFT code (77 atoms): 62 s on 16 vCPUs (AMD EPYC)."]}